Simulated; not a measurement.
{"formula": "ZnNi4O5", "space_group": "C2/m", "property": "magnetic ground state among collinear orders", "method": {"name": "r²SCAN+U (U = 2.4 eV on Ni)", "program": "dft", "known_error": "On oxides and halides with a U in our tests, it told rightly whether a magnet has a net moment or is an antiferromagnet in 158 of 184, missed measured ordered moments by 0.3 μB on average, and gave an order to 10 of 11 that really have none."}, "notes": ["The moments are spins alone, and a site's is that within a sphere whose radius is about 0.4 of its atom's shortest bond.", "A label such as Ni1 counts that element's sites, in the structure's order.", "In our tests on oxides of divalent Mn or Ni, the gap in r²SCAN with a U was mostly too narrow, by up to 1.8 eV."], "caution": "Some of these results are doubtful; see the notes after them.", "values": {"magnetic_order": "antiferromagnetic", "kind_of_order_is_decided_in_this_method": true, "net_moment_μB_per_formula_unit": 0.0, "site_moments_μB": {"Ni1": [1.67, -1.67], "Ni2": [1.66, -1.66], "O2": [0.04, -0.04], "O3": [0.08, -0.08]}, "list_of_orders": [{"order": "spins opposed in 3/5 of the Ni1–Ni2 pairs at 2.98 Å, 3/5 of the Ni2–Ni2 pairs at 2.98 Å, none of the Ni1–Ni1 pairs at 2.98 Å, all at 4.20 Å, all of the Ni2–Ni2 pairs at 4.21 Å and all of the Ni1–Ni2 pairs at 4.22 Å", "energy_meV_per_magnetic_atom": -80}, {"order": "the ground state's order (spins opposed in 3/5 of the Ni1–Ni2 pairs at 2.98 Å, 1/5 of the Ni2–Ni2 pairs at 2.98 Å, half of the Ni1–Ni1 pairs at 2.98 Å, all at 4.20 Å, all of the Ni2–Ni2 pairs at 4.21 Å and all of the Ni1–Ni2 pairs at 4.22 Å)", "energy_meV_per_magnetic_atom": -80}, {"order": "spins opposed in 2/5 of the Ni1–Ni2 pairs at 2.98 Å, 3/5 of the Ni2–Ni2 pairs at 2.98 Å, 3/4 of the Ni1–Ni1 pairs at 2.98 Å, all at 4.20 Å, all of the Ni2–Ni2 pairs at 4.21 Å and all of the Ni1–Ni2 pairs at 4.22 Å", "energy_meV_per_magnetic_atom": -78}, {"order": "parallel spins", "energy_meV_per_magnetic_atom": 0}]}, "structure": {"cell": {"a": 9.851, "b": 2.973, "c": 7.268, "beta": 119.47}, "sites": [["Zn", "2a", 0, 0, 0], ["Ni", "4i", 0.2002, 0, 0.7989], ["Ni", "4i", 0.4004, 0, 0.5996], ["O", "2c", 0, 0, 0.5], ["O", "4i", 0.2009, 0, 0.3021], ["O", "4i", 0.3989, 0, 0.1022]], "relaxed_in": "r²SCAN+U (U = 2.4 eV on Ni)", "starting_structure": "a calculated one from the Materials Project"}, "ground_state": {"method": "r²SCAN+U", "program": "dft", "energy_above_hull_meV_per_atom": 25}, "notes_on_the_results": {"notes": ["By their coarse meshes of k-points, the list's energies can be several meV off.", "Spins are opposed in all of the Ni2–Ni2 pairs at 2.96 Å and in 3/5 of the Ni1–Ni2 pairs at 2.96 Å. The pairs that O bridges at over 140° are Ni–O–Ni at 4.20 Å (179 to 180°), all opposed.", "This is the lowest state found from 27 collinear starts. The list's distances and energies, per Ni, are from rougher runs with fewer k-points, on the structure relaxed from parallel spins. With the two compared states relaxed and with the full k-points, this state lies 81 meV per Ni below parallel spins. The list leaves out further states, from −66 up."]}}